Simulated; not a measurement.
{"formula": "TaRuSb", "space_group": "F-43m", "property": "orbital make-up of the electronic states", "method": {"name": "r²SCAN, with Löwdin's projections of the states", "program": "our DFT code", "known_error": "In our tests on 61 crystals, our DFT code and VASP agreed within 0.05 eV on a centre and 1 point on a share nine times in ten, but another choice of orbitals often changes a share by 10 to 60% of itself, and typically moves a centre by 0.1 eV, or by 0.3 for an early metal's d and 0.7 for a metal's p."}, "notes": ["Our DFT code projects the states on free atoms' orbitals, made orthogonal by Löwdin's method, and our own script averages over energy, so counts and shares are approximate.", "A shell's centre is the mean energy of the middle 80% of its filled states, over all its element's atoms, and its marks are the means around their 10% and 90% points. Its count includes its share of the bonds, so a formally empty shell has one too.", "Energies are from the valence-band top, and states are counted down to −12 eV, or −17 for Ta 5d, Sb 5s and Sb 5p. A shell may have gaps between its marks, so its centre is a mean and needn't be a level. Weight in a distant band can pull a mark far out, and the centre too.", "The shares of the highest filled and the lowest empty state are means over any states that are degenerate with them. Those within 0.3 eV can differ, since a flatter band nearby can outweigh that state.", "The rest of the states lies in shells that aren't named, such as most elements' outer s, or in no orbital, as between the atoms. Most metals' empty p shells aren't projected on, so their neighbours' counts and shares take in part of that weight.", "These states are calculated without spin–orbit coupling, which would split Sb 5p and Ta 5d."], "caution": "The crystal's structure or ground state is in some doubt; see the notes after the results.", "values": {"filled_shells": {"Ta 5d": {"electrons_per_atom": 3.8, "centre_eV": -2.11, "lower_mark_eV": -5.4, "upper_mark_eV": -0.5}, "Ru 4d": {"electrons_per_atom": 7.5, "centre_eV": -2.45, "lower_mark_eV": -4.6, "upper_mark_eV": -0.8}, "Sb 5s": {"electrons_per_atom": 1.5, "centre_eV": -10.15, "lower_mark_eV": -10.8, "upper_mark_eV": -6.5}, "Sb 5p": {"electrons_per_atom": 3.5, "centre_eV": -3.68, "lower_mark_eV": -5.5, "upper_mark_eV": -0.8}}, "shares_within_0.3_eV_of_the_valence_band_top_percent": {"Ru 4d": 49, "Ta 5d": 28, "Sb 5p": 15, "the rest": 8}, "shares_within_0.3_eV_of_the_conduction_band_bottom_percent": {"Ta 5d": 91, "Sb 5p": 3, "Ru 4d": 2, "the rest": 3}, "shares_of_the_highest_filled_state_percent": {"Ru 4d": 54, "Ta 5d": 25, "Sb 5p": 14, "the rest": 8}, "shares_of_the_lowest_empty_state_percent": {"Ta 5d": 98, "the rest": 2}}, "structure": {"cell": {"a": 6.154}, "sites": [["Ta", "4a", 0, 0, 0], ["Ru", "4c", 0.25, 0.25, 0.25], ["Sb", "4b", 0.5, 0.5, 0.5]], "relaxed_in": "r²SCAN", "starting_structure": "a calculated one from the Materials Project"}, "ground_state": {"method": "r²SCAN", "program": "our DFT code", "energy_above_hull_meV_per_atom": 0, "magnetic_order": "none"}, "notes_on_the_results": {"notes": ["The remaining notes are on the crystal's structure and ground state.", "Without spin–orbit coupling, a narrow gap in r²SCAN of a compound of Sb, Te, Hg or Tl can be too wide as well as too narrow."]}, "run_times": {"this_property": ["Our DFT code, r²SCAN single point with density of states (3 atoms, 7×7×7 k-mesh, 16×16×16 k-mesh for the density of states): 14 s on 4 vCPUs (Intel Xeon)."]}}